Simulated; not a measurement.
{"material": "amorphous Zr₄₅Hf₂₇Ta₁₇Al₁₁ oxide", "family": "amorphous high-κ oxides", "design": {"base": "Zr", "second": "Hf", "second_percent": 27, "third": "Al", "third_percent": 11, "fourth": "Ta", "fourth_percent": 17, "nitrogen": 0}, "nominal_atomic_percent": {"Al": 3.63, "Hf": 8.91, "O": 67.0, "Ta": 5.61, "Zr": 14.85}, "method": "One cell of this glass, which learned potentials quenched from the melt and DFT then relaxed. One cell's values scatter about the glass's. Springs kept the hot anions from pairing. So fast a quench leaves more disorder than a real glass has, and the composition may really crystallise or unmix. VASP then calculated the cells in r²SCAN+rVV10 at one k-point, without spin. A cell counts as relaxed if no force is over 0.15 eV/Å. A learned potential proposes how the ions follow a strain or a field, and directions in which it slides are pinned. That can leave one cell's modulus a fifth too high. The moduli are Voigt's averages, an upper bound. Neighbours are counted within 1.32 times the cation's usual distance to its three nearest anions, and their means are over the cations. The mean bond length averages each kind of bond's median. The formation energy is from the elements' crystals and molecules, whose runs had their own cutoff and k-meshes, with no correction. The electrons' responses are plain r²SCAN's. The spectrum is of independent electrons on a finer mesh, with the empty bands raised by HSE06's shift. Tauc's line is fitted where α is 30,000 to 200,000 per cm, and no gap is given where it ends well below the cells' lowest transitions. The index is at 633 nm, from ε∞ in a finite field, with that spectrum's dispersion.", "check_against_measurements": {"summary": "Against measurements on dense films and bulk glasses of oxides and oxynitrides, this method's mean error, and its root-mean-square error in a change, were: density 1% low and 5% (45 cases); Young's modulus 18% low and 21% (29 cases); index 1% high and 3% (34 cases); dielectric constant κ 3% low and 37% (76 cases); Tauc gap 13% low and 23% (31 cases, and 1 with no value). Over amorphous materials of all sorts, they were 1% high and 2% for 50 bond lengths, and 1% high and 13% for 53 coordination numbers. No formation energy or thermal conductivity was compared.", "properties": {"density": {"bar": "met", "least_change_taken_as_resolved": "12%"}, "Young's modulus": {"bar": "missed, with an error in a change of 21% (23% among films), against a bar of 11% and 64% for predicting no change", "least_change_taken_as_resolved": "26%"}, "refractive index": {"bar": "missed, with an error in a change of 4.1% among films, against a bar of 3.5% and 19% for predicting no change", "least_change_taken_as_resolved": "7%"}, "dielectric constant κ": {"bar": "missed, with an error in a change of 37% (45% among films), against a bar of 15% and 90% for predicting no change", "least_change_taken_as_resolved": "57%"}, "Tauc gap": {"bar": "missed, with an error in a change of 23%, against a bar of 9% and 39% for predicting no change", "least_change_taken_as_resolved": "26%"}, "mean bond length": {"bar": "missed, with an error in a change of 2.7% among films, against a bar of 2% and 22% for predicting no change", "least_change_taken_as_resolved": "4%"}, "mean coordination number": {"bar": "missed, with an error in a change of 13% (15% among films), against a bar of 10% and 69% for predicting no change", "least_change_taken_as_resolved": "17%"}}}, "known_limit": "In the comparison with measurements, five of nine films with much La or Zr had a calculated κ of 1.6 to 1.8 times the measured one, though two of LaLuO₃ had a third too little. So a rise in κ that comes from adding either may not be real.", "atoms_in_the_cell": {"Al": 4, "Hf": 9, "O": 69, "Ta": 6, "Zr": 15}, "density_g_per_cm3": 6.413, "youngs_modulus_gpa": 107.119, "mean_coordination": 6.118, "mean_bond_length_angstrom": 2.061, "formation_energy_ev_per_atom": -3.478, "static_dielectric_constant": 16.795, "refractive_index": 2.036, "tauc_gap_ev": 4.997, "bulk_modulus_gpa": 92.807, "shear_modulus_gpa": 40.959, "electronic_dielectric_constant": 4.013, "hse06_gap_between_levels_at_gamma_ev": 4.911, "failures": [], "structure_from_the_learned_potential": {"cubic_cell_side_angstrom": 11.133, "positions_angstrom": {"Al": [[4.002, 8.549, 1.557], [5.457, 6.152, 1.586], [0.015, 2.65, 7.189], [5.09, 7.252, 4.219]], "Hf": [[7.668, 6.908, 7.203], [1.093, 2.891, 3.191], [5.451, 3.912, 8.733], [10.303, 10.226, 7.789], [2.181, 5.847, 1.319], [9.263, 3.903, 4.589], [0.022, 2.578, 10.831], [7.588, 2.004, 11.026], [7.272, 1.778, 3.107]], "O": [[9.211, 6.02, 8.346], [7.707, 3.265, 1.501], [3.05, 0.075, 4.017], [6.243, 6.776, 5.717], [2.444, 9.186, 1.123], [3.98, 7.126, 2.602], [6.205, 5.981, 3.239], [2.74, 3.019, 4.604], [7.091, 4.915, 7.538], [0.592, 0.994, 6.946], [2.367, 10.214, 6.923], [1.357, 8.96, 4.823], [1.817, 2.067, 9.889], [4.934, 9.968, 1.853], [5.241, 7.672, 0.548], [3.368, 4.082, 9.319], [0.416, 10.72, 9.322], [6.102, 0.239, 3.681], [3.049, 6.601, 10.733], [6.396, 8.483, 3.726], [3.849, 0.945, 0.572], [5.141, 2.613, 10.407], [2.122, 4.885, 3.122], [6.699, 8.039, 8.555], [1.54, 4.193, 0.337], [1.355, 3.711, 6.99], [0.142, 8.255, 7.478], [5.091, 3.492, 6.878], [0.873, 5.902, 9.106], [4.212, 4.739, 1.453], [5.327, 9.762, 9.782], [8.328, 5.517, 5.344], [8.237, 8.035, 2.108], [10.531, 10.099, 5.743], [3.905, 7.987, 5.282], [5.26, 2.6, 3.116], [5.045, 5.864, 9.013], [9.449, 1.321, 0.173], [2.91, 5.945, 7.033], [3.234, 7.86, 8.539], [2.857, 2.522, 2.131], [7.248, 3.219, 4.667], [8.824, 7.965, 5.939], [6.856, 5.62, 0.559], [0.899, 6.644, 5.606], [10.896, 9.924, 1.682], [9.59, 3.32, 6.59], [9.547, 6.576, 0.09], [9.233, 8.75, 8.853], [10.533, 2.749, 8.852], [7.333, 3.202, 9.335], [0.523, 1.02, 3.689], [0.796, 0.774, 0.673], [8.989, 5.311, 2.797], [8.629, 11.086, 8.16], [4.281, 5.102, 4.732], [4.078, 1.051, 8.517], [0.199, 8.508, 10.773], [6.683, 0.657, 9.744], [0.618, 6.797, 1.806], [6.564, 0.943, 1.265], [10.078, 7.745, 3.732], [9.417, 3.999, 10.687], [9.241, 2.165, 3.543], [7.785, 9.724, 0.187], [8.495, 11.061, 2.731], [2.795, 10.515, 10.035], [0.153, 4.013, 4.57], [10.904, 2.847, 1.728]], "Ta": [[2.72, 5.824, 8.957], [8.538, 5.037, 0.975], [4.796, 0.442, 10.106], [10.785, 8.145, 5.437], [1.208, 10.123, 0.066], [3.915, 3.891, 3.284]], "Zr": [[2.119, 0.479, 8.445], [7.523, 9.87, 9.418], [7.013, 9.816, 2.128], [7.957, 7.123, 3.953], [1.434, 10.926, 5.158], [8.923, 4.027, 8.483], [1.972, 4.827, 5.557], [4.363, 0.628, 2.69], [4.921, 7.744, 9.662], [10.515, 7.254, 9.388], [10.235, 0.739, 2.127], [3.222, 2.912, 0.022], [2.521, 8.056, 6.527], [6.187, 4.612, 5.641], [10.23, 8.008, 1.562]]}}, "structure_relaxed_by_dft": {"cubic_cell_side_angstrom": 11.093, "positions_angstrom": {"Al": [[3.984, 8.509, 1.552], [5.447, 6.095, 1.556], [0.024, 2.654, 7.159], [5.021, 7.156, 4.226]], "Hf": [[7.647, 6.886, 7.178], [1.101, 2.896, 3.163], [5.431, 3.873, 8.694], [10.281, 10.224, 7.743], [2.177, 5.884, 1.348], [9.239, 3.887, 4.567], [0.031, 2.588, 10.791], [7.534, 1.993, 10.993], [7.256, 1.741, 3.133]], "O": [[9.186, 5.99, 8.285], [7.691, 3.24, 1.522], [3.047, 0.074, 4.001], [6.218, 6.742, 5.692], [2.43, 9.118, 1.084], [3.901, 7.061, 2.569], [6.146, 5.883, 3.218], [2.753, 3.028, 4.599], [7.046, 4.894, 7.52], [0.596, 1.001, 6.908], [2.381, 10.203, 6.894], [1.349, 8.94, 4.782], [1.822, 2.086, 9.85], [4.901, 9.941, 1.81], [5.262, 7.639, 0.584], [3.382, 4.056, 9.3], [0.433, 10.711, 9.288], [6.079, 0.196, 3.675], [3.068, 6.595, 10.712], [6.316, 8.392, 3.677], [3.811, 0.956, 0.592], [5.159, 2.603, 10.415], [2.121, 4.875, 3.115], [6.668, 7.996, 8.523], [1.551, 4.196, 0.366], [1.372, 3.712, 7.009], [0.181, 8.257, 7.43], [5.04, 3.473, 6.837], [0.864, 5.879, 9.101], [4.204, 4.703, 1.422], [5.315, 9.708, 9.775], [8.29, 5.487, 5.344], [8.156, 7.953, 2.076], [10.476, 10.081, 5.701], [3.866, 7.953, 5.269], [5.263, 2.597, 3.153], [5.026, 5.831, 8.961], [9.405, 1.324, 0.182], [2.884, 5.955, 7.029], [3.218, 7.839, 8.533], [2.879, 2.53, 2.151], [7.254, 3.175, 4.688], [8.781, 7.936, 5.891], [6.825, 5.556, 0.52], [0.886, 6.621, 5.556], [10.888, 9.901, 1.671], [9.559, 3.305, 6.563], [9.486, 6.555, 0.072], [9.195, 8.711, 8.738], [10.501, 2.734, 8.817], [7.307, 3.138, 9.269], [0.539, 1.025, 3.659], [0.809, 0.807, 0.669], [8.966, 5.285, 2.806], [8.619, 11.081, 8.156], [4.246, 5.151, 4.736], [4.101, 1.082, 8.497], [0.15, 8.514, 10.711], [6.663, 0.629, 9.733], [0.562, 6.774, 1.768], [6.515, 0.927, 1.28], [10.01, 7.743, 3.689], [9.375, 3.979, 10.643], [9.228, 2.138, 3.537], [7.817, 9.664, 0.183], [8.462, 10.998, 2.712], [2.804, 10.509, 9.992], [0.17, 3.976, 4.579], [10.847, 2.876, 1.725]], "Ta": [[2.717, 5.799, 8.944], [8.512, 5.004, 0.978], [4.772, 0.428, 10.1], [10.743, 8.126, 5.39], [1.191, 10.102, 0.058], [3.93, 3.908, 3.279]], "Zr": [[2.138, 0.523, 8.406], [7.508, 9.827, 9.376], [6.968, 9.757, 2.107], [7.91, 7.083, 3.944], [1.426, 10.907, 5.125], [8.887, 3.996, 8.445], [1.977, 4.817, 5.55], [4.353, 0.639, 2.682], [4.909, 7.702, 9.647], [10.463, 7.229, 9.34], [10.195, 0.747, 2.117], [3.226, 2.923, 0.043], [2.489, 8.058, 6.531], [6.172, 4.582, 5.628], [10.147, 8.004, 1.533]]}}, "run_times": ["melt and quench on the learned potential PET-MAD-S 1.6 (with VASP's single points, to correct its pressure), 6 runs (97 to 103 atoms): 5,214 to 7,336 s each on 4 vCPUs (AMD EPYC).", "r²SCAN+rVV10 relaxation in VASP, 6 runs (97 to 103 atoms): 253 to 852 s each on 16 vCPUs (AMD EPYC, Intel Xeon).", "r²SCAN response to a field in VASP, 4 runs (97 to 103 atoms): 1,366 to 2,378 s each on 16 vCPUs (AMD EPYC).", "r²SCAN response to a field in VASP (again, by damped steps, as the Born charges had missed their sum rule) (103 atoms): 2,064 s on 16 vCPUs (AMD EPYC).", "r²SCAN+rVV10 force constants in VASP, 4 runs (97 to 103 atoms): 343 to 757 s each on 16 vCPUs (AMD EPYC, Intel Xeon).", "r²SCAN+rVV10 elastic constants in VASP, 6 runs (97 to 103 atoms): 555 to 1,527 s each on 16 vCPUs (AMD EPYC, Intel Xeon).", "HSE06 levels in VASP, 4 runs (97 to 103 atoms): 193 to 303 s each on 16 vCPUs (AMD EPYC, Intel Xeon).", "r²SCAN optical spectrum in VASP, 4 runs (97 to 103 atoms): 332 to 689 s each on 16 vCPUs (AMD EPYC, Intel Xeon)."]}